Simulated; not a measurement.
{"formula": "MnIrCuGa", "space_group": "F-43m", "property": "plasma frequency and Fermi velocity", "method": {"name": "r²SCAN", "program": "The DFT code and BoltzTraP2 26.3.1", "known_error": "In our tests on 28 metals, its plasma frequencies missed the measured ones by 13% in the median and were mostly too high, most of all in the magnets Fe and FeSn, at 1.7 and 2.6 times the measured."}, "notes": ["BoltzTraP2 interpolated the bands from 213 irreducible k-points. The sums over the Fermi surface are at 300 K, without spin–orbit coupling, averaged over magnetic domains. The plasma frequency is Drude's, unscreened. All electrons are taken to have one mean free path λ, which isn't calculated. Correlations that make electrons heavier are left out.", "These are the figures of the magnetic order that is given, and can change much with that order.", "The remaining notes are on the crystal's structure and ground state.", "r²SCAN can give a metal moments that are too large, or that the real one lacks, and can choose the wrong order."], "caution": "The crystal's structure or ground state is in some doubt; see the notes after the results.", "structure": {"cell": {"a": 6.006}, "sites": [["Mn", "4a", 0, 0, 0], ["Ir", "4c", 0.25, 0.25, 0.25], ["Cu", "4d", 0.75, 0.75, 0.75], ["Ga", "4b", 0.5, 0.5, 0.5]], "relaxed_in": "r²SCAN", "starting_structure": "a calculated one from the Open Quantum Materials Database"}, "values": {"plasma_frequency_eV": 4.47, "rms_fermi_velocity_1e5_m_per_s": 5.86, "resistivity_times_mean_free_path_1e-16_ohm_m2": 14.8}, "ground_state": {"method": "r²SCAN", "program": "dft", "energy_above_hull_meV_per_atom": 17, "magnetic_order": "antiferromagnetic"}, "notes_on_the_results": {"notes": ["On their own k-mesh, these sums have 0.30 states per eV and atom at the Fermi level.", "The remaining notes are on the crystal's structure and ground state.", "In its magnetic order, a distortion strains the crystal by up to 0.3% and shifts atoms by up to 0.05 Å, which is averaged out in the structure that is given."]}, "run_times": {"this_property": ["r²SCAN single point with band energies, 3 runs (8 atoms, 2,048 k-points, spin-polarised): from 27 s (bands at 98 k-points) to 47 s (bands at 320 k-points) on 16 vCPUs, summing to 1.9 min.", "BoltzTraP2, band interpolation and Boltzmann transport, 2 runs (8 atoms, 8 bands): 8 s (98 irreducible k-points) and 11 s (213 irreducible k-points) on 4 vCPUs (AMD EPYC).", "Together these used 31 vCPU-minutes."]}}